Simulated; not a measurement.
{"formula": "CsIO3", "space_group": "R3m", "property": "relaxed structure and ground state", "method": {"name": "AM05", "program": "VASP 6.6.1", "in_general": "The crystal is relaxed with density functional theory in VASP, a plane-wave PAW code, using AM05, a GGA functional, with spin. DFT starts from a learned potential's guess (PET-MAD or PET-OMat) where that lies near the starting structure, and from the starting structure too where the guess goes far. A few collinear magnetic orders are tried wherever a moment survives, and the relaxation keeps the starting symmetry unless such an order lowers it. All this is at 0 K, for perfectly ordered crystals, without zero-point energy, spin–orbit coupling, a Hubbard U or long-range dispersion forces. VASP gives the energies, forces and stresses, and our own optimiser moves the atoms and the cell, with the stress corrected for the finite cutoff."}, "structure": {"cell": {"a": 6.649, "c": 8.26}, "sites": [["Cs", "3a", 0, 0, 0], ["I", "3a", 0, 0, 0.4814], ["O", "9b", 0.1405, 0.8595, 0.3805]], "relaxed_in": "AM05", "starting_structure": "a calculated one from the Open Quantum Materials Database", "before_relaxation": {"space_group": "R3m", "cell": {"a": 6.53, "c": 8.004}, "sites": [["Cs", "3a", 0, 0, 0], ["I", "3a", 0, 0, 0.4803], ["O", "9b", 0.1435, 0.8565, 0.373]]}}, "values": {"volume_Å3_per_atom": 21.08, "density_g_per_cm3": 4.85, "band_gap_eV": 3.12, "least_direct_gap_eV": 3.12, "magnetic_order": "none"}, "notes_on_the_results": {"notes": ["Relaxed CsIO₃: space group R3m, 5 atoms in the primitive cell, 21.08 Å³ per atom, 4.85 g/cm³", "Neighbours: Cs has 12 O (3 at 3.24, 6 at 3.36 and 3 at 3.53 Å) [CsO₁₂ cuboctahedron]. I has 3 O at 1.82 Å [IO₃ trigonal pyramid]. O has 1 I at 1.82 Å and 4 Cs (1 at 3.24, 2 at 3.36 and 1 at 3.53 Å).", "Elemental O couldn't be calculated in AM05, so there is no formation energy.", "Magnetism: no moments survive from a start with parallel spins.", "Band gap (AM05): 3.12 eV, direct, at the zone-boundary point k = (0, 0, 1.5). Here k is in the reciprocal axes of the conventional cell."]}, "run_times": {"this_calculation": ["VASP, AM05 single point, 2 runs (5 atoms): 19 s (54 k-points, spin-polarised, light settings) and 26 s (196 k-points) on 16 vCPUs (AMD EPYC).", "The learned potential PET-OMat, finite-difference Hessian to precondition DFT's relaxation (5 atoms): 8 s on 4 vCPUs (Intel Xeon).", "VASP, AM05 relaxation (5 atoms, 54 k-points, 3 steps): 35 s on 16 vCPUs (AMD EPYC).", "VASP, AM05 single point with band energies (5 atoms, 108 k-points, bands at 86 k-points): 21 s on 16 vCPUs (AMD EPYC).", "Together these used 27 vCPU-minutes."]}}